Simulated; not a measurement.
{"formula": "Sb2S3", "space_group": "Pnma", "property": "a dopant's or impurity's charge states, levels and formation energy", "of": {"defect": "Si on Sb's site", "site": ["Sb", "4c", 0.3524, 0.25, 0.9652]}, "series": ["Guests on Sb's site in Sb2S3 (Pnma)", "Si on Sb's site in different crystals"], "results": {"r²SCAN+rVV10": {"method": {"name": "r²SCAN+rVV10 supercell at one k-point, searched from several starting structures in PBEsol, corrected for its size, and set against HSE06's band edges, with the energies of the states that are stable or nearly so from a larger supercell of 120 atoms at four k-points", "program": "VASP 6.6.1 for the supercells and the alignment of the band edges, and our DFT code for the host's permittivities, gap in HSE06 and competing phases, with our own scripts for the search, the relaxations and the size correction", "known_error": "As it's run here, 23 levels of single acceptors were 0.20 eV from measured ones on average, or 48% of their mean depth, and mostly too deep. It gave no value for 1 more, which may be the harder ones. The tests of the method as it's run here weren't blind: the calculation, and our rules for which values count, were refined after results on those cases had been seen, though nothing was fitted to them. With earlier builds and no larger supercell, a blind test missed our pass mark on 15 acceptors, whose depths were 0.20 eV from measured ones on average (75% of the mean depth), and mostly too large. Formation energies were checked only for 8 interstitial 3d metals in Si, and were 0.43 eV (16%) from measured ones on average, and mostly too low.", "formation_energies": "They are VASP's, all shifted by under 0.01 eV, which is our DFT code's difference from it on single points at a charge of +1, each with its own elements. That is because VASP's PAW files here are lighter."}, "values": {"host_band_gap_in_HSE06_eV": 1.83, "stable_charges": [1, -1], "transition_levels": [{"charges": "+1/-1", "above_valence_band_eV": 1.39, "below_conduction_band_eV": 0.43}], "formation_energy_with_fermi_level_at_valence_band_top_eV": {"+1": 0.09, "0": 1.68, "-1": 2.87}, "formation_energy_with_fermi_level_in_mid_gap_eV": 1.0, "growth_for_these_energies": {"favours_the_defect": "most", "chemical_potentials_from_elements_at_0_K_eV": {"Si": -1.19, "Sb": 0.0}, "in_equilibrium_with": ["elemental Sb", "solid SiS₂ from the Materials Project"]}}, "bader_charges": {"method": "Bader's partition of r²SCAN+rVV10's density in our DFT code, on VASP's structures and spins, in units of e. They are usually much smaller than formal charges.", "by_the_cell's_charge": {"+1": {"guest": 2.65, "atom_that_it_replaces": 1.29, "nearest_neighbours": [{"element": "S", "count": 4, "mean_charge": -1.1, "in_the_perfect_crystal": -0.85}]}, "−1": {"guest": 1.23, "atom_that_it_replaces": 1.29, "nearest_neighbours": [{"element": "S", "count": 3, "mean_charge": -0.97, "in_the_perfect_crystal": -0.84}]}}}, "second_code": {"method": "Our DFT code repeated the stable states in r²SCAN+rVV10 as single points on VASP's structures and spins, with its own PAW files and its own energies of the elements. It then searched each for a lower electronic state, with the spin free and the atoms held. The structures, the band edges, any change in a larger supercell and any hydrogen-like estimate are taken from the first calculation, so those aren't checked.", "levels_above_valence_band": {"(+1/−1)": {"VASP_eV": 1.39, "dft_eV": 1.39, "difference_as_percent_of_the_gap": -0.1}}, "formation_energy_from_the_elements_in_mid_gap": {"VASP_eV": -0.19, "dft_eV": -0.2, "difference_as_percent": -0.5}, "search_by_charge": {"+1": "It found no state more than 0.05 eV lower.", "−1": "It found no state more than 0.05 eV lower."}}}, "HSE06": {"method": {"name": "HSE06 supercell at one k-point, with the atoms relaxed from where r²SCAN+rVV10 left them after a search in PBEsol, and corrected for its size, with r²SCAN+rVV10's changes of energy in a larger supercell of 120 atoms at four k-points", "program": "Our DFT code, after the semilocal runs in VASP 6.6.1, with our own scripts for the search, the relaxations and the size correction", "known_error": "As it's run here, 22 levels of single acceptors were 0.12 eV from measured ones on average, or 29% of their mean depth. It gave no value for 2 more, which may be the harder ones. The tests of the method as it's run here weren't blind: the calculation, and our rules for which values count, were refined after results on those cases had been seen, though nothing was fitted to them."}, "values": {"host_band_gap_eV": 1.84, "stable_charges": [1, -1], "transition_levels": [{"charges": "+1/-1", "above_valence_band_eV": 1.44, "below_conduction_band_eV": 0.4}]}}, "DD-RSH-CAM": {"method": {"name": "DD-RSH-CAM supercell at one k-point, with the atoms relaxed from where r²SCAN+rVV10 left them after a search in PBEsol, and corrected for its size, with r²SCAN+rVV10's changes of energy in a larger supercell of 120 atoms at four k-points", "program": "Our DFT code, after the semilocal runs in VASP 6.6.1, with our own scripts for the search, the relaxations and the size correction", "known_error": "As it's run here, 20 levels of single acceptors were 0.53 eV from measured ones on average, or 122% of their mean depth, and mostly too deep. We count that as a miss. It gave no value for 4 more, which may be the harder ones. The tests of the method as it's run here weren't blind: the calculation, and our rules for which values count, were refined after results on those cases had been seen, though nothing was fitted to them."}, "values": {"host_band_gap_eV": 1.81, "stable_charges": [1, -1], "transition_levels": [{"charges": "+1/-1", "above_valence_band_eV": 1.42, "below_conduction_band_eV": 0.39}]}}}, "formation_energy_from_the_elements_in_mid_gap": {"about": "The guest comes from its element at 0 K, and any atom that it replaces returns to its own, so no compound limits their chemical potentials. The Fermi level is in the middle of HSE06's gap, and each method has its own lowest charge there. The elements have r²SCAN's structures and magnetic orders in each method, but for weak moments and moves worth under 0.05 eV, and any change that r²SCAN found in a larger supercell is added in each. Unless it's noted otherwise, the r²SCAN and rev-vdW-DF2 values are VASP's, shifted by our DFT code's difference from it on single points in r²SCAN. The HSE06 value comes from the same code and supercells as its levels, with no dispersion forces. The rev-vdW-DF2 value comes from single points in VASP on r²SCAN's structures and spins, at each charge within 0.5 eV of the lowest in r²SCAN. HSE06's and rev-vdW-DF2's formation energies haven't been checked against measurements.", "r²SCAN+rVV10": {"program": "VASP, shifted towards our DFT code", "charge": 1, "energy_eV": -0.2}, "HSE06": {"program": "our DFT code", "charge": 1, "energy_eV": -0.41, "by_charge_with_fermi_level_at_valence_band_top_eV": {"+1": -1.32, "−1": 1.55}}, "rev-vdW-DF2": {"program": "VASP, shifted towards our DFT code", "charge": 1, "energy_eV": -0.01}, "agreement": {"on_the_sign": "too near zero to tell", "spread_eV": 0.4, "spread_as_percent_of_the_mean_size": 194}}, "explaining_quantities": {"about": "These are for the first supercell, and the charges that came out stable, except those whose energy is only an estimate. Each functional relaxes from the last one's structure, and stops once it's predicted to gain under 8 meV more (16 in r²SCAN, after its first step), so distances may be a few hundredths of an Å off its own minimum, or still the last one's. One k-point can split bonds that should be equal, by as much as 6% for a soft centre in a narrow gap, and so a splitting of that size doesn't show a real distortion. A guest's move off its site may be false too. Orbitals are Kohn–Sham ones at the supercell's one k-point, which misses the band edges, and count from that functional's own valence-band top with no correction for the cell's charge, so they aren't transition levels. The nearest atoms needn't all be bonded.", "host_band_edges_on_r²SCAN+rVV10's_structure_with_the_mean_potentials_aligned": {"r²SCAN+rVV10": {"valence_band_top_eV": 0.0, "conduction_band_bottom_eV": 1.45}, "HSE06": {"valence_band_top_eV": -0.23, "conduction_band_bottom_eV": 1.6}}, "host_static_permittivity_in_r²SCAN_principal_values": [11.1, 76.5, 126.2], "r²SCAN+rVV10": {"moments_and_shares": "within VASP's atomic spheres", "nearest_atoms_of_the_replaced_atom_Å": {"S": [2.47, 2.68, 2.68, 2.84, 2.84]}, "by_charge": {"+1": {"nearest_atoms_Å": {"S": [2.11, 2.16, 2.17, 2.18], "Sb": [3.41]}, "guest_off_its_site_Å": 1.04, "largest_move_of_a_host_atom_Å": 0.89, "the_cell's_moment_μB": 0, "highest_filled_orbital": {"eV": -0.11, "percent_on_the_guest": 0}, "lowest_empty_orbital": {"eV": 1.62, "percent_on_the_guest": 1}}, "-1": {"nearest_atoms_Å": {"S": [2.28, 2.41, 2.43, 2.92, 2.97]}, "guest_off_its_site_Å": 0.18, "largest_move_of_a_host_atom_Å": 0.17, "the_cell's_moment_μB": 0, "highest_filled_orbital": {"eV": 0.5, "percent_on_the_guest": 33}, "lowest_empty_orbital": {"eV": 1.79, "percent_on_the_guest": 0}}}}, "HSE06": {"moments_and_shares": "Hirshfeld's and Voronoi's, in our DFT code", "nearest_atoms_of_the_replaced_atom_Å": {"S": [2.44, 2.67, 2.67, 2.82, 2.83]}, "by_charge": {"+1": {"nearest_atoms_Å": {"S": [2.1, 2.15, 2.17, 2.17], "Sb": [3.37]}, "guest_off_its_site_Å": 1.06, "largest_move_of_a_host_atom_Å": 0.88, "the_cell's_moment_μB": 0, "highest_filled_orbital": {"eV": -0.17, "percent_on_the_guest": 0}, "lowest_empty_orbital": {"eV": 2.04, "percent_on_the_guest": 1}}, "-1": {"nearest_atoms_Å": {"S": [2.27, 2.39, 2.41, 2.94, 2.98]}, "guest_off_its_site_Å": 0.17, "largest_move_of_a_host_atom_Å": 0.18, "the_cell's_moment_μB": 0, "highest_filled_orbital": {"eV": 0.41, "percent_on_the_guest": 33}, "lowest_empty_orbital": {"eV": 2.21, "percent_on_the_guest": 0}}}}, "DD-RSH-CAM": {"moments_and_shares": "Hirshfeld's and Voronoi's, in our DFT code", "nearest_atoms_of_the_replaced_atom_Å": {"S": [2.44, 2.67, 2.67, 2.82, 2.83]}, "by_charge": {"+1": {"nearest_atoms_Å": {"S": [2.1, 2.15, 2.16, 2.17], "Sb": [3.37]}, "guest_off_its_site_Å": 1.06, "largest_move_of_a_host_atom_Å": 0.89, "the_cell's_moment_μB": 0, "highest_filled_orbital": {"eV": -0.18, "percent_on_the_guest": 0}, "lowest_empty_orbital": {"eV": 2.02, "percent_on_the_guest": 1}}, "-1": {"nearest_atoms_Å": {"S": [2.27, 2.39, 2.41, 2.93, 2.97]}, "guest_off_its_site_Å": 0.17, "largest_move_of_a_host_atom_Å": 0.18, "the_cell's_moment_μB": 0, "highest_filled_orbital": {"eV": 0.4, "percent_on_the_guest": 33}, "lowest_empty_orbital": {"eV": 2.19, "percent_on_the_guest": 0}}}}}, "structure": {"host": {"relaxed_in": "r²SCAN+rVV10", "relaxed_by": "our DFT code", "cell": {"a": 11.467, "b": 3.841, "c": 11.223}, "sites": [["Sb", "4c", 0.029, 0.25, 0.1735], ["Sb", "4c", 0.3524, 0.25, 0.9652], ["S", "4c", 0.0497, 0.25, 0.6223], ["S", "4c", 0.2047, 0.25, 0.3092], ["S", "4c", 0.3759, 0.25, 0.561]], "starting_structure": "a calculated one from the Materials Project"}, "defect_in_r²SCAN+rVV10": {"supercell_vectors_Å": [[0.0, 0.0, -11.223], [0.0, -11.467, 0.0], [-11.522, 0.0, 0.0]], "the_16_nearest_atoms_from_the_guest_by_charge_Å": {"+1": [["S", 0.29, 1.98, -0.65], ["S", 1.78, -1.04, -0.64], ["S", -1.52, -1.11, -1.07], ["S", -0.93, 0.28, 1.96], ["Sb", -1.65, 1.0, -2.82], ["Sb", -1.37, 2.77, 1.45], ["Sb", 2.23, 0.82, -2.49], ["Sb", -3.44, -0.66, 0.67], ["S", 2.39, 0.6, 2.64], ["S", 0.3, -0.25, -3.83], ["S", -3.47, 1.68, -0.2], ["S", -1.61, -3.22, 1.8], ["Sb", 2.46, 2.9, 1.67], ["Sb", 4.14, -0.48, 1.0], ["S", 2.25, -3.2, 1.84], ["S", 4.21, 1.68, -0.2]], "-1": [["S", 0.02, 2.15, -0.76], ["S", -1.76, -0.65, -1.5], ["S", 1.79, -0.65, -1.5], ["S", -1.9, 1.07, 1.94], ["S", 1.95, 1.07, 1.96], ["S", -1.94, -2.63, 1.25], ["S", 1.94, -2.63, 1.25], ["Sb", -3.73, -0.04, 0.22], ["Sb", 3.76, -0.04, 0.21], ["Sb", -1.91, 1.3, -3.1], ["Sb", 1.92, 1.29, -3.1], ["Sb", -1.86, 3.29, 0.91], ["Sb", 1.91, 3.29, 0.9], ["S", 0.0, 0.21, -4.39], ["S", 0.01, -1.74, 4.04], ["S", -3.81, 2.2, -0.83]]}}}, "notes": {"on all the methods": ["Charges from +1 to −1 were calculated, in a supercell of 60 atoms whose images lie 11.2 Å apart. There, at one mean-value k-point, away from Γ, VASP relaxed 52 defect structures with PBEsol, and then, with r²SCAN+rVV10, the best at each charge that the defect held. A relaxation stops, often at its first step in the second functional, once it is predicted to gain under 4 meV more in the first or 8 meV in the second (16 after its first step), and that gain is counted. One that runs out of steps may have up to 50 meV left. The size correction (after Kumagai and Oba) uses a static permittivity of 11 to 126 by axis. Of the structures in PBEsol, 20 began from random distortions on the reported site, at charges of +1, 0 and −1. Where PBEsol left other forms near the best there, the lowest few were relaxed in r²SCAN+rVV10 too. Last, four in PBEsol began from the best structure of a nearby charge. That stage found no clearly lower state that is counted. Each of two sites of Sb had its own search through the charges. The numbers here are for the site Sb2, on which the defect costs least in r²SCAN+rVV10, to within 0.05 eV, at a charge of +1.", "The levels on the other site are only for information, and are from r²SCAN+rVV10's energies in the first supercell, counted from HSE06's valence-band top. On Sb1 it costs 0.33 eV more in mid-gap, and has (+1/−1) at 1.26 eV.", "Only the nearest neighbours are listed, so longer bonds may be left out.", "An element's sites are numbered in the order in which the structure lists them.", "Every value leaves out spin–orbit coupling, which in r²SCAN+rVV10 narrows the host's gap by 0.06 eV (4%).", "The host was relaxed with its symmetry kept. On a coarser k-mesh that both codes took, VASP's gap with the supercell's PAW files differs from our DFT code's in HSE06 by −0.042 eV (−2.3%), and in DD-RSH-CAM by −0.082 eV (−4.5%). The conduction-band bottom is set by our DFT code's gap, so depths below it from VASP's cells would change by as much against VASP's own.", "DD-RSH-CAM's share of exact exchange comes from the electronic permittivity in r²SCAN, and wasn't made self-consistent. Fitted to the screening in the random-phase approximation on r²SCAN's bands, its inverse range is 1.24 Å⁻¹.", "The search can still miss a lower structure. In 91 settled defects of a random sample, twelve further random starting structures at each charge that they held lowered the least energy at some Fermi level by over 0.1 eV in 11, in r²SCAN's first supercell. The median of those falls was 0.4 eV (17% of the gap), and the largest 1.9 eV. Counting unstable charges too, 27 of 424 states fell by over 0.1 eV. This record's values include no such further random structures.", "To scale any error here, 0.1 eV is 5.5% of this crystal's gap in HSE06. The tests and other runs of ours that the methods' notes cite mostly used earlier builds of the programs."], "on r²SCAN+rVV10": ["Aligned by the mean electrostatic potential, HSE06's valence-band top lies 0.23 eV below r²SCAN+rVV10's, and its conduction-band bottom 0.15 eV above r²SCAN+rVV10's, whose gap is 1.45 eV with the supercell's settings. Unless it is said below, a deep level stays put while those edges move, so its depth changes by that edge's shift.", "With r²SCAN+rVV10, VASP also relaxed the states that are stable or nearly so in a larger supercell, of 120 atoms whose images lie 16.0 Å apart, and corrected them likewise. That changed their energies by +0.02 eV at +1, −0.06 eV at 0, −0.04 eV at 0 with the electron trapped and −0.04 eV at −1. In that cell they and the perfect crystal were last relaxed with four k-points in place of one, which by itself changed their energies by up to 0.01 eV, except that a state with a trapped or a widely spread carrier kept one, and takes that change from a state without it. The results include those changes, while the structures and the relaxation that follows a capture are the first cell's. Any other charge takes the change of the nearest one that was repeated without a trapped carrier. Counting from the valence-band top, the first cell alone gave (+1/−1) at 1.42 eV.", "The level (+1/−1) takes more than one electron at once (negative U), and there the charge 0 lies 0.20 eV higher.", "At a charge of −1, it has 5 S at 2.28 to 2.97 Å, where Sb had 5 S at 2.47 to 2.84 Å. At a charge of +1, it has 4 S at 2.11 to 2.18 Å, where Sb had 5 S at 2.47 to 2.84 Å (of which 1 S is now 3.61 Å away), and lies 1.0 Å off the site, and one S atom has moved 0.9 Å towards the defect's site.", "The atoms then move, by 4.2 amu^½ Å in mass-weighted distance, and give 0.63 eV to phonons, so the emission peaks at 0.56 eV. Of that relaxation, 0.13 eV is the correction for the cell's size, mostly for the ions' polarisation beyond it. The motion and its forces are only those within the cell. By the forces that set off that motion, the phonons' mean energy is 29 meV, and so the Huang–Rhys factor is 22. That makes the band 0.32 eV wide at half its height in the cold, and 0.45 eV at 300 K. The two states' parabolas cross 0.12 eV up, which is the classical barrier to capture without light. Any error in HSE06's gap passes into these energies. That isn't among the levels above, since the state at a charge of 0 misses being stable by 0.20 eV where it comes nearest. In that state, with one unpaired electron and 44% of the atoms' spin on one Si, it has 5 S at 2.16 to 2.72 Å, where Sb had 5 S at 2.47 to 2.84 Å, and lies 0.5 Å off the site. Stiff modes rule the phonons' mean energy, so the Huang–Rhys factor is a lower bound. In our tests of an earlier version of this method in GaN, emission peaks were 0.15 to 0.9 eV too low, or 4 to 26% of its gap.", "The chemical potentials rest on energies at 0 K in r²SCAN+rVV10, by our DFT code, of the elements, the host and any competing phases, each relaxed within its symmetry and searched for lower magnetic states in small cells. Those phases were picked from lists of known and predicted crystals by earlier calculations and learned potentials' estimates, so one may have been missed. Unmeasured cells that seem to be only the host with a little of the guest weren't counted."], "on HSE06": ["Our DFT code then relaxed the perfect cell and four of the defect's structures in HSE06, on the same lattice but without dispersion forces. The perfect cell's atoms moved by up to 0.03 Å, which gained 0.14 eV, and the defect's structures were given the same moves beforehand. The valence-band top and the gap of 1.84 eV are HSE06's by our DFT code for the crystal's own cell, whose atoms were relaxed likewise, but on a k-mesh and with its symmetry kept. That widened the gap by 0.01 eV.", "At each structure's end our DFT code searched for a lower electronic state, with the net spin free. The atoms were held in that search, so it can miss a state that is lower only once they have moved. For the states that count it found none more than 0.03 eV lower.", "With r²SCAN+rVV10, VASP also relaxed the states that are stable or nearly so in a larger supercell, of 120 atoms whose images lie 16.0 Å apart, and corrected them likewise. That changed their energies by +0.02 eV at +1, −0.06 eV at 0 and −0.04 eV at −1. In that cell they and the perfect crystal were last relaxed with four k-points in place of one, which by itself changed their energies by up to 0.01 eV, except that a state with a trapped or a widely spread carrier kept one, and takes that change from a state without it. HSE06 wasn't run in that cell, and its energies at those charges are given the same changes. Any other charge takes the change of the nearest one that was repeated without a trapped carrier. Where its own electron is spread and not trapped, that state takes the change of the one without it.", "As the Fermi level rises through the gap, the defect's charge goes from +1 to −1. (+1/−1) lies 1.44 eV above the valence-band top and 0.40 eV below the conduction-band bottom. It takes more than one electron at once (negative U), and there the charge 0 lies 0.30 eV higher.", "Counting from the valence-band top, the study from r²SCAN+rVV10's energies, in HSE06's gap of 1.83 eV on r²SCAN's structure, has (+1/−1) at 1.39 eV.", "At a charge of −1, it has 5 S at 2.27 to 2.98 Å, where Sb had 5 S at 2.43 to 2.83 Å. At a charge of +1, it has 4 S at 2.10 to 2.17 Å, where Sb had 5 S at 2.43 to 2.83 Å (of which 1 S is now 3.61 Å away), and lies 1.1 Å off the site, and 2 S atoms have moved 0.7 to 0.9 Å towards the defect's site.", "The defect's own relaxation in HSE06 gained 0.04 eV at +1, 0.01 eV at 0 and 0.02 eV at −1.", "The following capture's numbers are only for information, and aren't settled, since one of its two states isn't counted as stable. At a charge of −1 the defect can capture a hole from the valence-band top, which frees 1.14 eV. The atoms then move, by 4.5 amu^½ Å in mass-weighted distance, and give 0.73 eV to phonons, so the emission peaks at 0.41 eV. Of that relaxation, 0.14 eV is the correction for the cell's size, mostly for the ions' polarisation beyond it. The motion and its forces are only those within the cell. By the forces that set off that motion, the phonons' mean energy is 30 meV, and so the Huang–Rhys factor is 24. That makes the band 0.35 eV wide at half its height in the cold, and 0.48 eV at 300 K. The two states' parabolas cross 0.06 eV up, which is the classical barrier to capture without light. Any error in HSE06's gap passes into these energies. This capture is at the level (0/−1), 1.14 eV above the valence-band top and 0.70 eV below the conduction-band bottom. That isn't among the levels above, since the state at a charge of 0 misses being stable by 0.30 eV where it comes nearest. In that state, with one unpaired electron and 39% of the atoms' spin on one Si, it has 5 S at 2.15 to 2.72 Å, where Sb had 5 S at 2.43 to 2.83 Å, and lies 0.5 Å off the site."], "on DD-RSH-CAM": ["Our DFT code then relaxed the perfect cell and four of the defect's structures in DD-RSH-CAM, on the same lattice but without dispersion forces. The perfect cell's atoms moved by up to 0.03 Å, which gained 0.10 eV, and the defect's structures were given the same moves beforehand. The valence-band top and the gap of 1.81 eV are DD-RSH-CAM's by our DFT code for the crystal's own cell, whose atoms were relaxed likewise, but on a k-mesh and with its symmetry kept. That widened the gap by 0.01 eV. DD-RSH-CAM's share of exact exchange falls from 100% at short range to 9% at long range, which is the inverse of the crystal's electronic permittivity, and is half way between at 0.4 Å.", "At each structure's end our DFT code searched for a lower electronic state, with the net spin free. The atoms were held in that search, so it can miss a state that is lower only once they have moved. For the states that count it found none more than 0.03 eV lower.", "With r²SCAN+rVV10, VASP also relaxed the states that are stable or nearly so in a larger supercell, of 120 atoms whose images lie 16.0 Å apart, and corrected them likewise. That changed their energies by +0.02 eV at +1, −0.06 eV at 0 and −0.04 eV at −1. In that cell they and the perfect crystal were last relaxed with four k-points in place of one, which by itself changed their energies by up to 0.01 eV, except that a state with a trapped or a widely spread carrier kept one, and takes that change from a state without it. DD-RSH-CAM wasn't run in that cell, and its energies at those charges are given the same changes. Any other charge takes the change of the nearest one that was repeated without a trapped carrier. Where its own electron is spread and not trapped, that state takes the change of the one without it.", "As the Fermi level rises through the gap, the defect's charge goes from +1 to −1. (+1/−1) lies 1.42 eV above the valence-band top and 0.39 eV below the conduction-band bottom. It takes more than one electron at once (negative U), and there the charge 0 lies 0.30 eV higher.", "Counting from the valence-band top, the study from r²SCAN+rVV10's energies, in HSE06's gap of 1.8 eV, has (+1/−1) at 1.39 eV. That puts (+1/−1) 0.43 eV below HSE06's conduction-band bottom.", "At a charge of −1, it has 5 S at 2.27 to 2.97 Å, where Sb had 5 S at 2.44 to 2.83 Å. At a charge of +1, it has 4 S at 2.10 to 2.17 Å, where Sb had 5 S at 2.44 to 2.83 Å (of which 1 S is now 3.61 Å away), and lies 1.1 Å off the site, and 2 S atoms have moved 0.7 to 0.9 Å towards the defect's site.", "The defect's own relaxation in DD-RSH-CAM gained 0.03 eV at +1, 0.01 eV at 0 and 0.01 eV at −1.", "The following capture's numbers are only for information, and aren't settled, since one of its two states isn't counted as stable. At a charge of −1 the defect can capture a hole from the valence-band top, which frees 1.12 eV. The atoms then move, by 4.5 amu^½ Å in mass-weighted distance, and give 0.71 eV to phonons, so the emission peaks at 0.41 eV. Of that relaxation, 0.14 eV is the correction for the cell's size, mostly for the ions' polarisation beyond it. The motion and its forces are only those within the cell. By the forces that set off that motion, the phonons' mean energy is 29 meV, and so the Huang–Rhys factor is 24. That makes the band 0.34 eV wide at half its height in the cold, and 0.47 eV at 300 K. The two states' parabolas cross 0.06 eV up, which is the classical barrier to capture without light. Any error in DD-RSH-CAM's gap passes into these energies. This capture is at the level (0/−1), 1.12 eV above the valence-band top and 0.69 eV below the conduction-band bottom. That isn't among the levels above, since the state at a charge of 0 misses being stable by 0.30 eV where it comes nearest. In that state, with one unpaired electron and 38% of the atoms' spin on one Si, it has 5 S at 2.15 to 2.71 Å, where Sb had 5 S at 2.44 to 2.83 Å, and lies 0.5 Å off the site."]}, "run_times": ["HSE06 single point, with a search for lower states, in our DFT code, 2 runs (60 atoms): 132 to 662 s each on 8 vCPUs (AMD EPYC, Intel Xeon).", "HSE06 relaxation, with a search for lower states, in our DFT code (60 atoms): 11 s on one H100.", "HSE06 band edges of the host in our DFT code, 2 runs (20 atoms): 21 to 49 s each on 16 vCPUs (AMD EPYC, Intel Xeon).", "HSE06 relaxation of the host's own cell in our DFT code (20 atoms): 162 s on 8 vCPUs (Intel Xeon).", "HSE06 relaxation, with a search for lower states, in our DFT code, 4 runs (60 atoms): 220 to 417 s each on 8 vCPUs (AMD EPYC, Intel Xeon).", "DD-RSH-CAM single point, with a search for lower states, in our DFT code, 2 runs (60 atoms): 189 to 888 s each on 8 vCPUs (AMD EPYC, Intel Xeon).", "DD-RSH-CAM relaxation, with a search for lower states, in our DFT code, 5 runs (60 atoms): 157 to 638 s each on 8 vCPUs (AMD EPYC).", "DD-RSH-CAM band edges of the host in our DFT code, 2 runs (20 atoms): 25 to 55 s each on 16 vCPUs (AMD EPYC, Intel Xeon).", "DD-RSH-CAM relaxation of the host's own cell in our DFT code (20 atoms): 129 s on 8 vCPUs (AMD EPYC).", "HSE06 single point of a reference in our DFT code, 2 runs (2 atoms): 7 to 18 s each on 8 vCPUs (AMD EPYC).", "r²SCAN+rVV10 single point, with a search for lower states, in our DFT code, 3 runs (60 atoms): 67 to 122 s each on 8 vCPUs (Intel Xeon).", "r²SCAN+rVV10 single point of a reference in our DFT code, 2 runs (2 atoms): 6 to 7 s each on 8 vCPUs (Intel Xeon)."]}